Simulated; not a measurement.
{"formula": "Tl3BiBr6", "space_group": "P2_1/c", "property": "orbital make-up of the electronic states", "method": {"name": "r²SCAN+rVV10, with Löwdin's projections of the states", "program": "our DFT code", "known_error": "In our tests on 61 crystals, our DFT code and VASP agreed within 0.05 eV on a centre and 1 point on a share nine times in ten, but another choice of orbitals often changes a share by 10 to 60% of itself, and typically moves a centre by 0.1 eV, or by 0.3 for an early metal's d and 0.7 for a metal's p."}, "notes": ["Our DFT code projects the states on free atoms' orbitals, made orthogonal by Löwdin's method, and our own script averages over energy, so counts and shares are approximate.", "A shell's centre is the mean energy of the middle 80% of its filled states, over all its element's atoms, and its marks are the means around their 10% and 90% points. Its count includes its share of the bonds, so a formally empty shell has one too.", "Energies are from the valence-band top, and states are counted down to −17 eV. A shell may have gaps between its marks, so its centre is a mean and needn't be a level. Weight in a distant band can pull a mark far out, and the centre too.", "The shares of the highest filled and the lowest empty state are means over any states that are degenerate with them. Those within 0.3 eV can differ, since a flatter band nearby can outweigh that state.", "The rest of the states lies in shells that aren't named, such as most elements' outer s, or in no orbital, as between the atoms.", "These states are calculated without spin–orbit coupling, which would split Bi 6p, Br 4p and Tl 6p.", "The remaining notes are on the crystal's structure and ground state.", "Without spin–orbit coupling, the gap in r²SCAN+rVV10 of a compound of Pb, Bi or Po can be far wider than the real one, as it is in PbTe and Bi₂Te₃.", "With spin–orbit coupling a gap in r²SCAN+rVV10 is usually too narrow, so it needn't be nearer the real one than the gap without."], "caution": "The crystal's structure or ground state is in some doubt; see the notes after the results.", "values": {"filled_shells": {"Tl 6s": {"electrons_per_atom": 2.0, "centre_eV": -3.8, "lower_mark_eV": -5.1, "upper_mark_eV": -0.7}, "Tl 6p": {"electrons_per_atom": 0.8, "centre_eV": null, "lower_mark_eV": null, "upper_mark_eV": -1.6}, "Bi 6s": {"electrons_per_atom": 2.0, "centre_eV": -9.91, "lower_mark_eV": -13.2, "upper_mark_eV": -3.3}, "Bi 6p": {"electrons_per_atom": 2.0, "centre_eV": null, "lower_mark_eV": null, "upper_mark_eV": -2.9}, "Br 4p": {"electrons_per_atom": 5.4, "centre_eV": -2.02, "lower_mark_eV": -4.0, "upper_mark_eV": -0.9}}, "shares_within_0.3_eV_of_the_valence_band_top_percent": {"Br 4p": 69, "Tl 6s": 22, "Bi 6s": 7, "Tl 6p": 1, "Bi 6p": 1, "the rest": 1}, "shares_within_0.3_eV_of_the_conduction_band_bottom_percent": {"Tl 6p": 39, "Bi 6p": 37, "Br 4p": 13, "Tl 6s": 1, "the rest": 10}, "shares_of_the_highest_filled_state_percent": {"Br 4p": 70, "Tl 6s": 22, "Bi 6s": 7}, "shares_of_the_lowest_empty_state_percent": {"Tl 6p": 42, "Bi 6p": 35, "Br 4p": 11, "Tl 6s": 1, "the rest": 11}}, "structure": {"cell": {"a": 7.32, "b": 8.66, "c": 12.758, "beta": 120.5}, "sites": [["Tl", "2a", 0, 0, 0], ["Tl", "4e", 0.1926, 0.1022, 0.7472], ["Bi", "2d", 0.5, 0, 0.5], ["Br", "4e", 0.12, 0.16, 0.4482], ["Br", "4e", 0.2859, 0.7085, 0.4257], ["Br", "4e", 0.4172, 0.0628, 0.2597]], "relaxed_in": "r²SCAN+rVV10", "starting_structure": "a calculated one from the Open Quantum Materials Database"}, "ground_state": {"method": "r²SCAN+rVV10", "program": "our DFT code", "energy_above_hull_meV_per_atom": 24, "magnetic_order": "none"}, "notes_on_the_results": {"notes": ["Part of Tl 6p lies far down, among the s bands, which pull its lower mark down to −14.5 eV, and can pull its centre too, which comes out at −4.54 eV, so neither is given as a value.", "Part of Bi 6p lies far down, among the s bands, which pull its lower mark down to −12.8 eV, and can pull its centre too, which comes out at −4.42 eV, so neither is given as a value.", "The remaining notes are on the crystal's structure and ground state.", "Another structure of this formula, one built by analogy with a form of Tl₃BiCl₆, in space group P4_2/m, lies 13 meV per atom below the crystal."]}, "run_times": {"this_property": ["Our DFT code, r²SCAN+rVV10 single point with density of states (20 atoms, 36 k-points, 280-point k-mesh for the density of states): 52 s on 16 vCPUs (AMD EPYC)."]}}